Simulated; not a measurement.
{"formula": "Sr3Cu2O5", "space_group": "Immm", "property": "band gap", "method": {"name": "HSE06, without phonons or spin–orbit coupling", "program": "dft", "known_error": "In our tests on nine magnetic oxides of copper, HSE06's gap was always wider than the measured one, by 1.4 eV on average."}, "notes": ["Whether the gap is direct is judged in the zone of the magnetic cell, which is twice as large as the crystal's primitive cell and folds its bands.", "Excitations within a partly filled d shell can absorb light far below this gap.", "The remaining notes are on the crystal's structure and ground state.", "r²SCAN can choose the wrong magnetic order, or give one to a crystal that really has none."], "values": {"band_gap_eV": 2.85, "gap_type": "indirect", "least_direct_gap_eV": 3.28, "sizes_of_the_largest_moments_within_atomic_spheres_μB": {"Cu": 0.64}}, "structure": {"cell": {"a": 3.483, "b": 3.918, "c": 20.451}, "sites": [["Sr", "2a", 0, 0, 0], ["Sr", "4i", 0, 0, 0.186], ["Cu", "4i", 0, 0, 0.4043], ["O", "2c", 0.5, 0.5, 0], ["O", "4i", 0, 0, 0.309], ["O", "4j", 0.5, 0, 0.0954]], "relaxed_in": "r²SCAN", "starting_structure": "a calculated one, made by putting other elements into a structure from the Materials Project or the Crystallography Open Database and relaxing it with the learned potential PET-OMat"}, "ground_state": {"method": "r²SCAN", "program": "dft", "energy_above_hull_meV_per_atom": 3, "band_gap_eV": 0.94, "magnetic_order": "antiferromagnetic"}, "run_times": {"this_property": ["HSE06 single point with band energies (20 atoms, 36 k-points, bands at 4 k-points, spin-polarised): 2.8 min on 16 vCPUs (AMD EPYC)."]}}